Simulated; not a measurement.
{"formula": "Cu2MoSe4", "space_group": "I-42m", "property": "Seebeck coefficient against doping and temperature", "of": {"carriers": "holes"}, "method": {"name": "Boltzmann equation at a constant relaxation time, on r²SCAN's bands with spin–orbit coupling and without rVV10", "program": "The DFT code and BoltzTraP2 26.3.1", "known_error": "In our tests on 18 doped crystals with gaps under 1 eV in r²SCAN, it missed 76 measured coefficients by 24 μV/K in the median, and nine in ten by under 100."}, "notes": ["BoltzTraP2 interpolated the bands from 121 k-points that symmetry leaves distinct, and misses further points near the edges by about 1 meV.", "Each mass is that of one parabolic band with as many holes and the same conductivity or Seebeck coefficient. Those are of the holes alone, and count the undoped crystal's own among them.", "The values without an axis are for grains of all orientations side by side.", "While one sign of carrier conducts, the coefficient depends on how the relaxation time changes with energy, and not on its length. The second set of values has scattering in proportion to the density of states, which in doped crystals missed measurements by more, nearly always falling short, and sometimes had the wrong sign.", "Doping only moves the Fermi level in the static crystal's bands, which is crude at 10²¹ per cm³. Phonon drag and polarons are left out, and whether the crystal can be so doped or so heated isn't calculated.", "The remaining notes are on the crystal's structure and ground state.", "r²SCAN+rVV10 puts Cu's and Ag's filled d levels too high, so such a compound's gap is typically 0.6 to 1.1 eV too narrow, and can close."], "caution": "Some of these results are doubtful; see the notes after them.", "values": {"net_doping_per_cm3": [1e+18, 1e+19, 1e+20, 1e+21], "seebeck_coefficient_microvolt_per_K": {"300 K": [555, 360, 191, 69], "600 K": [680, 483, 291, 124], "900 K": [482, 535, 346, 164]}, "seebeck_coefficient_with_scattering_by_density_of_states_microvolt_per_K": {"300 K": [463, 268, 102, 41], "600 K": [587, 390, 204, 66], "900 K": [516, 455, 265, 97]}, "seebeck_coefficient_by_axis_microvolt_per_K": {"a": {"300 K": [570, 375, 203, 67], "600 K": [686, 489, 295, 121], "900 K": [496, 537, 347, 162]}, "c": {"300 K": [504, 308, 135, 87], "600 K": [649, 452, 269, 144], "900 K": [405, 528, 344, 175]}}, "conductivity_over_relaxation_time_1e18_per_ohm_m_s": {"300 K": [0.029, 0.28, 2.6, 23], "600 K": [0.024, 0.24, 2.4, 21], "900 K": [0.039, 0.21, 2.1, 18]}, "conductivity_over_relaxation_time_by_axis_1e18_per_ohm_m_s": {"a": {"300 K": [0.033, 0.33, 3.2, 31], "600 K": [0.031, 0.3, 3.0, 27], "900 K": [0.049, 0.27, 2.6, 24]}, "c": {"300 K": [0.02, 0.19, 1.4, 7.8], "600 K": [0.011, 0.11, 1.0, 8.3], "900 K": [0.018, 0.091, 0.88, 7.8]}}, "undoped_seebeck_coefficient_microvolt_per_K": {"600 K": 321, "900 K": 270}, "undoped_seebeck_coefficient_with_scattering_by_density_of_states_microvolt_per_K": {"600 K": 576, "900 K": 419}, "undoped_seebeck_coefficient_by_axis_microvolt_per_K": {"a": {"600 K": 335, "900 K": 294}, "c": {"600 K": 248, "900 K": 146}}, "undoped_conductivity_over_relaxation_time_1e18_per_ohm_m_s": {"600 K": 0.00061, "900 K": 0.029}, "undoped_conductivity_over_relaxation_time_by_axis_1e18_per_ohm_m_s": {"a": {"600 K": 0.00076, "900 K": 0.037}, "c": {"600 K": 0.00029, "900 K": 0.014}}, "undoped_carriers_of_each_sign_per_cm3": {"600 K": 1.7e+16, "900 K": 9.7e+17}, "fermi_level_below_the_valence_band_top_eV": {"300 K": [-0.1, -0.04, 0.04, 0.17], "600 K": [-0.27, -0.15, -0.02, 0.15], "900 K": [-0.43, -0.28, -0.1, 0.11]}, "conductivity_mass_in_electron_masses": {"300 K": [0.98, 0.99, 1.1, 1.2], "600 K": [1.2, 1.2, 1.2, 1.3], "900 K": [1.4, 1.4, 1.4, 1.5]}, "seebeck_mass_in_electron_masses": {"300 K": [1.6, 1.6, 1.9, 2.4], "600 K": [2.1, 2.1, 2.2, 2.4], "900 K": [2.3, 2.3, 2.3, 2.3]}, "highest_power_factor_over_relaxation_time_1e10_W_per_m_K2_s": {"300 K": 13, "600 K": 33, "900 K": 49}, "doping_at_that_power_factor_per_cm3": {"300 K": 5e+20, "600 K": 7e+20, "900 K": 1e+21}, "seebeck_coefficient_at_that_power_factor_microvolt_per_K": {"300 K": 109, "600 K": 144, "900 K": 164}, "gap_of_these_bands_eV": 1.0}, "structure": {"cell": {"a": 5.502, "c": 10.731}, "sites": [["Cu", "4c", 0, 0.5, 0], ["Mo", "2a", 0, 0, 0], ["Se", "8i", 0.2442, 0.2442, 0.1309]], "relaxed_in": "r²SCAN+rVV10", "starting_structure": "a calculated one, made by putting other elements into a structure from the Materials Project or the Crystallography Open Database and relaxing it with the learned potential PET-OMat"}, "ground_state": {"method": "r²SCAN+rVV10", "program": "dft", "energy_above_hull_meV_per_atom": 37, "magnetic_order": "none"}, "notes_on_the_results": {"notes": ["The undoped crystal's own electrons and holes change the coefficient by 10 μV/K or more up to 10¹⁸ per cm³ at 900 K, and the second set's often at heavier doping and lower temperature too. Those values hang on the gap, and on giving electrons and holes the same relaxation time. r²SCAN usually makes a gap too narrow. HSE06 gives these bands a gap of 1.51 eV.", "The bands have a gap of 1.00 eV, against a gap of 1.01 eV without spin–orbit coupling.", "Within 0.3 eV of their top, the valence bands have maxima at the zone-boundary point k = (0.5, 0.5, 0) (2 valleys) and at the zone-boundary point k = (0.5, 0.5, 0) (2 valleys, 0.10 eV lower). Here k is in the reciprocal axes of the conventional cell. Valleys with a barrier of under 15 meV between them count as one.", "The undoped values hang on the gap, and the coefficient above all on the assumption that electrons and holes have the same relaxation time. At 600 K they hold only for a perfect crystal, since a real one's defects can outnumber so few carriers. At 300 K the gap is too wide for the sums to give them.", "The highest power factor is sought among the dopings of 10¹⁷ to 10²¹ per cm³ that give the coefficient the carriers' own sign, and leave the Fermi level within 0.5 eV of the gap. At 900 K it is still rising at one of those limits."]}, "run_times": {"this_property": ["r²SCAN single point, 2 runs (7 atoms): 8 s (75 k-points) and 15 s (245 k-points) on 4 vCPUs (AMD EPYC).", "r²SCAN single point with band energies, 2 runs (7 atoms, 75 k-points): 12 s (bands at 31 k-points) and 20 s (bands at 63 k-points) on 4 vCPUs (AMD EPYC).", "r²SCAN+SOC single point with band energies, 3 runs (7 atoms, 75 k-points): from 12 s (bands at 30 k-points) to 26 s (bands at 31 k-points) on 16 vCPUs, summing to 62 s.", "BoltzTraP2, band interpolation and Boltzmann transport (7 atoms, 16 bands, 121 irreducible k-points): 7 s on 4 vCPUs (AMD EPYC).", "BoltzTraP2, band interpolation and search for valleys (7 atoms, 16 bands, 121 irreducible k-points): 3 s on 4 vCPUs (AMD EPYC).", "Together these used 21 vCPU-minutes."]}}